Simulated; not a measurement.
{"what": "The least recoil energy that knocks GeBr off a surface, as in sputtering and in the ion step of plasma atomic layer etching", "surface": "bare Ge(100), with buckled dimers (p(2×2)), then modified (added HBr: 1 in the cell, or 0.8 per nm²)", "kick": "It's given to the group GeBr, led by its Ge, along the outward normal. All its atoms get the same velocity, whereas a real collision usually hits one. Of a recoil of the Ge alone, only 48% would be the motion of the group as a whole, so its threshold could be quite different.", "series": "Other records change the material, its ending, the modifier, its coverage, the kicked atoms or the angle.", "method": "Born–Oppenheimer molecular dynamics in plane-wave PAW DFT, with r²SCAN in VASP, a cutoff of 400 eV and no dipole correction. It has a shifted 2×2 mesh, Gaussian smearing of 0.08 eV, whose free energy it follows, and the PAW files Br, Ge and H.", "search": "The kicked atoms are given one common velocity, and the rest start still, at 0 K. Velocity Verlet moves them on VASP's forces, with no thermostat and a time step that keeps each move under about 0.1 Å. As bonds stretch, the electrons are solved again from spin-polarised starts, and a lower state is taken. A trial near the threshold then goes back to about where that state became the lower. The energy that it still gains is added to the outward motion of the kicked atoms and their ligands. A trial ends once the leading atom has turned back, or has come clear, with whatever it carries, by 2.5 Å more than the covalent radii's sum and at least 4 Å, or by 0.8 Å less once it's over the whole slab and pulled by under 0.2 eV/Å. One that does neither in 1.6 ps or 700 steps, or that nears the slab's next image, counts as not leaving. One that is clear counts as leaving if it has energy to spare. That is its kinetic energy along the normal, less the binding that remains and the numerical drift of the total energy, of which a hot molecule, or one with atoms that weren't kicked, is charged only its rise's share. The binding comes from the slab and the fragment calculated apart, each neutral and as it stands. Kicks are tried until one that takes it off and one that doesn't lie within 6%. That assumes that a stronger kick never does less, which can fail where the atom runs into others or can take them with it. Where that seemed likely, a weaker kick was tried too.", "limits": "This is one site and one direction, and counts only the first flight. What leaves is taken to be neutral, and the electrons stay in their lowest state that was found. Their total spin is free to change, which a real flight may be too quick for, and would then cost more. There are no vibrations, which would spread the threshold, and no spin–orbit coupling, which would lower it for a heavy open-shell atom. It isn't the ion energy at which sputtering begins, since an ion passes on only part of its energy, and that has to be turned outwards.", "check_against_measurements": "Three thresholds in r²SCAN were checked against electron-beam damage. A threshold's largest part is the energy to free an atom, which was checked by 24 elements' cohesive energies, without zero-point or spin–orbit terms. In r²SCAN those are a mean of 0.36 eV (6%) off, and the differences between elements 0.51 eV (25%), of which 94% have the right sign. The three thresholds meet the marks that were set beforehand, but those differences miss theirs, of 20%, so a comparison between elemental solids is rough. Ge's own cohesive energy is 3.89 eV, 0.8% over its sublimation enthalpy at 298 K (CODATA, 1989). Its bonds to other elements weren't checked.", "slab": "BrGe₅₆H₁₇, over 128 Å². The slab was cut from the bulk crystal, with 7 atomic layers and an H-capped back. The lowest 2 layers and their H are held. Of the surface before its modification: The p(2×2) buckling stands in for the real face's closely related c(4×2). The modified layer is the lowest, in r²SCAN+rVV10 in our DFT code, of those that learned potentials proposed after 4,807 trial structures. A plasma leaves a layer that is less ordered, and often thicker. Its lattice is r²SCAN+rVV10's, from our DFT code. Its free atoms were relaxed in r²SCAN in VASP, to a largest force of 0.04 eV/Å.", "threshold_in_r²SCAN": {"eV": 6.97, "between_eV": [6.945, 7.327], "found": "where the spare energy vanishes, by interpolation", "the_Ge_leaves_just_above_it_as": "GeBr", "ratio_to_the_frozen_removal_energy": 1.39}, "the_kicked_atoms": {"about": "In r²SCAN, before the kick. Bonds are judged by distance, up to 1.25 times the covalent radii's sum, but none is counted between a compound's cations, and only one for an H on a non-metal. Bader's charges scatter by about 0.1 e between like atoms, and divide a bond between the host's own atoms unreliably.", "kicked_mass_Da": 152.5, "depth_of_the_Ge_under_the_highest_atom_Å": 2.23, "bonds_to_the_rest_Å": {"Ge–Ge": [2.47, 2.47, 2.52]}, "bonds_within_the_group_Å": {"Ge–Br": [2.36]}, "Bader_charges_e": {"the_kicked_Ge": 0.33, "the_whole_group": -0.15, "mean_of_the_atoms_that_hold_it": {"Ge": 0.09}}, "the_slab's_gap_on_these_k_points_eV": 0.59}, "frozen_removal_energy": {"about": "The energy to take the kicked atoms far away with every atom frozen, theirs and the slab's, as single points on the r²SCAN structure. The slab and the free atoms are each neutral, and each the lowest that a few starting spins led to. The other methods start from r²SCAN's electronic states, and only rVV10 has long-range dispersion. Nothing relaxes, so it's more than a desorption energy.", "eV": {"r²SCAN": 5.02, "r²SCAN+rVV10": 5.26, "PBEsol": 4.89, "RPBE": 3.93, "HSE06": 5.13}, "the_methods": "agree that it costs energy", "spread_eV": 1.33, "spread_%_of_r²SCAN's": 26.5, "moments_in_r²SCAN_μB": {"free GeBr": 1, "the slab that is left": 0.9}}, "trials_in_r²SCAN": [{"kick_eV": 6.945, "outcome": "GeBr comes clear, but would fall back", "after_fs": 401, "steps_calculated": 183, "highest_rise_of_the_group's_centre_Å": 4.78, "kinetic_energy_along_the_normal_eV": 0.15, "binding_that_remains_eV": 0.16, "spare_eV": -0.04, "gained_by_changes_of_spin_state_eV": 0.04, "drift_of_the_total_energy_%_of_the_kick": 1.2}, {"kick_eV": 7.327, "outcome": "GeBr leaves", "after_fs": 289, "steps_calculated": 132, "highest_rise_of_the_group's_centre_Å": 4.64, "kinetic_energy_along_the_normal_eV": 0.69, "binding_that_remains_eV": 0.16, "spare_eV": 0.52, "gained_by_changes_of_spin_state_eV": 0.03, "drift_of_the_total_energy_%_of_the_kick": 0.7}], "the_slowest_flight_that_left": {"about": "In r²SCAN, after the kick of 7.327 eV. The rise, the kinetic energy and the pull are along the normal, for the centre of mass of the kicked atoms with any ligands that hung on them, less any that have broken away. Their moment is that within the PAW spheres, which hold only part of it.", "columns": ["fs", "rise_Å", "kinetic_energy_eV", "the_cell's_potential_energy_eV", "pull_back_eV_per_Å", "moment_μB"], "rows": [[18.39, 0.55, 6.51, 0.76, 2.64, 0.0], [35.99, 1.02, 5.06, 2.01, 3.19, 0.0], [57.99, 1.54, 3.81, 3.05, 1.86, 0.0], [82.19, 2.04, 2.89, 3.84, 1.73, 0.0], [108.59, 2.51, 2.17, 4.47, 1.4, 0.0], [141.59, 3.01, 1.5, 4.89, 1.23, 0.0], [181.19, 3.51, 1.12, 5.5, 0.49, 0.24], [225.19, 4.0, 0.89, 5.56, 0.43, 0.35], [275.79, 4.51, 0.72, 5.7, 0.24, 0.36]], "hardest_pull_eV_per_Å": 3.22, "at_a_rise_of_Å": 0.97, "as_GeBr_comes_clear": {"angle_from_the_normal_deg": 31, "kinetic_energy_of_its_sideways_motion_eV": 0.25, "kinetic_energy_of_its_rotation_and_vibration_eV": 0.55, "kinetic_energy_of_the_slab_eV": 0.4, "largest_move_of_an_atom_of_the_slab_Å": 1.36}}, "tests_of_the_method": {"The frozen removal energy in r²SCAN on a Γ-centred 3×3 mesh": {"eV": 5.03, "difference_eV": 0.01, "difference_%": 0.2}}, "structure": {"about": "In Å, with atoms counted from 0.", "cell": [[11.313, 0.0, 0.0], [0.0, 11.313, 0.0], [0.0, 0.0, 25.4]], "symbols": ["Ge", "Ge", "Ge", "Ge", "Ge", "Ge", "Ge", "Ge", "Ge", "Ge", "Ge", "Ge", "Ge", "Ge", "Ge", "Ge", "H", "H", "H", "H", "H", "H", "H", "H", "H", "H", "H", "H", "H", "H", "H", "H", "Ge", "Ge", "Ge", "Ge", "Ge", "Ge", "Ge", "Ge", "Ge", "Ge", "Ge", "Ge", "Ge", "Ge", "Ge", "Ge", "Ge", "Ge", "Ge", "Ge", "Ge", "Ge", "Ge", "Ge", "Ge", "Ge", "Ge", "Ge", "Ge", "Ge", "Ge", "Ge", "Ge", "Ge", "Ge", "Ge", "Ge", "Ge", "Ge", "Ge", "H", "Br"], "positions": [[8.485, 5.657, 2.938], [0.0, 8.485, 2.938], [8.485, 0.0, 2.938], [0.0, 2.828, 2.938], [2.828, 5.657, 2.938], [5.657, 8.485, 2.938], [2.828, 0.0, 2.938], [5.657, 2.828, 2.938], [9.899, 4.243, 4.352], [1.414, 7.071, 4.352], [9.899, 9.899, 4.352], [1.414, 1.414, 4.352], [4.243, 4.243, 4.352], [7.071, 7.071, 4.352], [4.243, 9.899, 4.352], [7.071, 1.414, 4.352], [7.63, 4.815, 2.007], [9.34, 6.498, 2.007], [0.842, 9.34, 2.007], [10.472, 7.63, 2.007], [7.648, 10.459, 2.0], [9.322, 0.855, 2.0], [10.459, 1.992, 2.0], [0.855, 3.665, 2.0], [1.992, 4.802, 2.0], [3.665, 6.511, 2.0], [4.802, 7.648, 2.0], [6.511, 9.322, 2.0], [1.974, 10.472, 2.007], [3.683, 0.842, 2.007], [4.815, 1.974, 2.007], [6.498, 3.683, 2.007], [0.036, 5.621, 5.757], [2.845, 8.472, 5.756], [11.276, 0.038, 5.758], [2.818, 2.839, 5.767], [5.619, 5.694, 5.758], [8.466, 8.504, 5.761], [5.699, 11.271, 5.762], [8.498, 2.811, 5.756], [1.426, 4.23, 7.262], [4.231, 7.093, 7.259], [1.402, 9.914, 7.08], [4.267, 1.393, 7.095], [7.057, 4.256, 7.08], [9.913, 7.057, 7.081], [7.085, 9.885, 7.276], [9.877, 1.426, 7.259], [2.841, 5.651, 8.713], [5.654, 8.477, 8.736], [2.82, 0.001, 8.488], [5.658, 2.838, 8.489], [8.455, 5.678, 8.457], [11.293, 8.515, 8.457], [8.493, 0.002, 8.736], [0.005, 2.815, 8.713], [4.392, 4.28, 10.09], [7.053, 6.908, 10.057], [4.283, 10.056, 10.088], [6.913, 1.372, 10.089], [9.847, 4.321, 10.015], [1.333, 7.121, 10.016], [10.062, 9.917, 10.057], [1.376, 1.265, 10.089], [6.066, 5.271, 11.718], [8.954, 8.015, 11.172], [5.218, 0.438, 11.714], [7.712, 3.53, 10.894], [10.73, 6.237, 11.277], [2.126, 9.257, 10.894], [0.386, 10.904, 11.717], [3.521, 2.136, 10.87], [11.109, 5.859, 12.725], [8.405, 8.565, 13.401]], "held_atoms": [0, 1, 2, 3, 4, 5, 6, 7, 8, 9, 10, 11, 12, 13, 14, 15, 16, 17, 18, 19, 20, 21, 22, 23, 24, 25, 26, 27, 28, 29, 30, 31], "kicked_atoms": [65, 73], "direction_of_the_kick": [0, 0, 1], "moves_of_over_0.2_Å_by_the_end_of_the_trial_at_7.327_eV": {"Ge 42": [-0.14, -0.06, 0.19], "Ge 44": [0.06, 0.14, 0.19], "Ge 48": [-0.08, 0.03, 0.23], "Ge 52": [0.05, 0.17, 0.4], "Ge 53": [-0.17, -0.05, 0.4], "Ge 55": [-0.03, 0.08, 0.24], "Ge 57": [0.38, 0.62, 0.28], "Ge 60": [0.16, 0.14, 0.38], "Ge 61": [-0.13, -0.15, 0.38], "Ge 62": [-0.62, -0.38, 0.28], "Ge 64": [0.22, 0.23, 0.02], "Ge 65": [0.15, -0.15, 4.59], "Ge 68": [0.24, -0.23, 0.92], "Ge 70": [-0.23, -0.22, 0.02], "H 72": [0.96, -0.95, -0.17], "Br 73": [1.07, -1.07, 4.68]}}, "run_times": ["r²SCAN relaxation in VASP (74 atoms): 342 s on 32 vCPUs (AMD EPYC).", "single point in VASP (r²SCAN), 6 runs (72 to 74 atoms): 67 to 616 s each on 32 vCPUs (AMD EPYC, Intel Xeon).", "single points of a free atom or molecule in VASP, in several spin states (r²SCAN), 3 runs (2 atoms): 55 to 130 s each on 16 vCPUs (AMD EPYC, Intel Xeon).", "a leg of a r²SCAN trajectory in VASP, 6 runs (74 atoms): 1,267 to 5,006 s each on 32 vCPUs (AMD EPYC, Intel Xeon).", "single points in VASP (r²SCAN, r²SCAN+rVV10, PBEsol, RPBE), 2 runs (72 to 74 atoms): 136 to 562 s each on 32 vCPUs (AMD EPYC).", "single points of a free atom or molecule in VASP, in several spin states (r²SCAN, r²SCAN+rVV10, PBEsol, RPBE) (2 atoms): 69 s on 16 vCPUs (AMD EPYC).", "r²SCAN single point in VASP, with Bader's charges by critic2 (74 atoms): 110 s on 32 vCPUs (AMD EPYC).", "single points in VASP (r²SCAN, HSE06), 2 runs (72 to 74 atoms): 593 to 2,624 s each on 32 vCPUs (AMD EPYC).", "single points of a free atom or molecule in VASP, in several spin states (r²SCAN, HSE06) (2 atoms): 74 s on 16 vCPUs (AMD EPYC)."]}